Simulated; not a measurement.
{"formula": "C24H28Co2", "space_group": "P-1", "property": "magnetic ground state among collinear orders", "method": {"name": "r²SCAN+rVV10", "program": "dft", "known_error": "On insulators without a U in our tests, it told rightly whether a magnet has a net moment or is an antiferromagnet in 124 of 135, missed measured ordered moments by 0.4 μB on average, and gave an order to 9 of 22 that really have none. Its competing phases and elements may have used any of our builds. Put on one zero, their energies agreed within 0.13 meV per atom in nine of ten, but about one magnetic run in fifty ended in another state."}, "notes": ["The moments are spins alone, and a site's is that within a sphere whose radius is about 0.4 of its atom's shortest bond.", "Without a U, the gap in r²SCAN+rVV10 of a compound with moments on an open d shell can be several times too narrow."], "caution": "Some of these results are doubtful; see the notes after them.", "structure": {"cell": {"a": 7.834, "b": 8.002, "c": 9.041, "alpha": 68.48, "beta": 83.83, "gamma": 62.23}, "sites": [["Co", "2i", 0.1112, 0.106, 0.2807], ["C", "2i", 0.0049, 0.903, 0.3481], ["C", "2i", 0.0507, 0.8995, 0.4999], ["C", "2i", 0.0691, 0.7217, 0.304], ["C", "2i", 0.1399, 0.8937, 0.7392], ["C", "2i", 0.1621, 0.7677, 0.6509], ["C", "2i", 0.1944, 0.3248, 0.1461], ["C", "2i", 0.2472, 0.1849, 0.0678], ["C", "2i", 0.2521, 0.8273, 0.891], ["C", "2i", 0.3041, 0.5495, 0.6941], ["C", "2i", 0.2916, 0.2166, 0.3035], ["C", "2i", 0.3672, 0.989, 0.1791], ["C", "2i", 0.4005, 0.0091, 0.3232], ["H", "2i", 0.0151, 0.36, 0.6399], ["H", "2i", 0.0523, 0.7628, 0.1755], ["H", "2i", 0.1, 0.4856, 0.0957], ["H", "2i", 0.1694, 0.9206, 0.9614], ["H", "2i", 0.2009, 0.2186, 0.9476], ["H", "2i", 0.2212, 0.6159, 0.3428], ["H", "2i", 0.2494, 0.4681, 0.655], ["H", "2i", 0.2899, 0.67, 0.9646], ["H", "2i", 0.2786, 0.2825, 0.3916], ["H", "2i", 0.3389, 0.4745, 0.8228], ["H", "2i", 0.3869, 0.839, 0.8675], ["H", "2i", 0.4397, 0.5322, 0.6378], ["H", "2i", 0.4269, 0.8494, 0.1568], ["H", "2i", 0.485, 0.8874, 0.4298]], "relaxed_in": "r²SCAN+rVV10", "starting_structure": "a measured one from the Crystallography Open Database"}, "values": {"magnetic_order": "antiferromagnetic", "kind_of_order_is_decided_in_this_method": true, "net_moment_μB_per_formula_unit": 0.0, "site_moments_μB": {"Co": [0.59, -0.59]}, "list_of_orders": [{"order": "spins opposed in all of the Co–Co pairs at 4.24 Å, all at 6.06 Å, none at 6.53 Å and all at 6.81 Å", "energy_meV_per_magnetic_atom": -234}, {"order": "spins opposed in all of the Co–Co pairs at 4.24 Å, none at 6.06 Å, none at 6.53 Å and all at 6.81 Å", "energy_meV_per_magnetic_atom": -234}, {"order": "the ground state's order (spins opposed in all of the Co–Co pairs at 4.24 Å, all at 6.06 Å, all at 6.53 Å and all at 6.81 Å)", "energy_meV_per_magnetic_atom": -233}, {"order": "spins opposed in all of the Co–Co pairs at 4.24 Å, none at 6.06 Å, all at 6.53 Å and none at 6.81 Å", "energy_meV_per_magnetic_atom": -233}, {"order": "parallel spins (1.0 μB on Co)", "energy_meV_per_magnetic_atom": 0}]}, "ground_state": {"method": "r²SCAN+rVV10", "program": "dft", "energy_above_hull_meV_per_atom": 156}, "notes_on_the_results": {"notes": ["By their coarse meshes of k-points, the list's energies can be several meV off.", "Some of its opposed spins lie within one molecule or ion, so they may only be paired there, with no long-range order.", "Its volume ends 5% smaller than in the measured structure from which it began. The calculation leaves out thermal and zero-point expansion.", "Spins are opposed in all of the Co–Co pairs at 4.24 Å and in all at 6.06 Å. The spins form alternating (001) layers, 3.7 to 4.7 Å apart.", "No state is clearly lower than this one, of those found from 25 collinear starts. The list's distances and energies, per Co, are from rougher runs with fewer k-points, on one structure close to the final one. With the two compared states relaxed and with the full k-points, this state lies 135 meV per Co below parallel spins. The list leaves out further states, from −233 up. In the list, the state at 0 is a metal."]}}